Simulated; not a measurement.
{"formula": "SrBi2F8", "space_group": "C2/m", "property": "Bader charges", "method": {"name": "r²SCAN, with Bader's analysis of the density", "program": "our DFT code", "known_error": "In our tests on over 100 crystals, our DFT code's and VASP's mean charges of an element differed by 0.01 e in the median, and by about 0.3 e at most, in perchlorates, where our DFT code's match a calculation with all the electrons."}, "notes": ["A Bader charge is not an oxidation state: in a salt it's usually smaller, and in an alloy it also counts how the atoms share the space.", "Our own script averages the atoms' charges, and gives any maximum of the density on a bond between two like atoms of a non-metal or metalloid to those atoms.", "The values leave out spin–orbit coupling.", "The remaining notes are on the crystal's structure and ground state.", "Without spin–orbit coupling, the gap in r²SCAN of a compound of Pb, Bi or Po can be far wider than the real one, as it is in PbTe and Bi₂Te₃.", "With spin–orbit coupling a gap in r²SCAN is usually too narrow, so it needn't be nearer the real one than the gap without."], "structure": {"cell": {"a": 7.116, "b": 10.531, "c": 4.311, "beta": 102.77}, "sites": [["Sr", "2a", 0, 0, 0], ["Bi", "4h", 0, 0.3212, 0.5], ["F", "4g", 0, 0.2397, 0], ["F", "4i", 0.3652, 0, 0.1878], ["F", "8j", 0.1853, 0.134, 0.5737]], "relaxed_in": "r²SCAN", "starting_structure": "a calculated one, made by putting other elements into a structure from the Materials Project or the Crystallography Open Database and relaxing it with the learned potential PET-OMat"}, "values": {"mean_charges_e": {"Sr": 1.77, "Bi": 2.28, "F": -0.79}, "mean_basin_volumes_Å3": {"Sr": 16.9, "Bi": 15.9, "F": 13.6}}, "ground_state": {"method": "r²SCAN", "program": "our DFT code", "energy_above_hull_meV_per_atom": 29, "magnetic_order": "none"}, "repeats": [{"of": "Bader's analysis", "report": ["The program critic2 divided VASP's r²SCAN density of our DFT code's structure among the atoms by Bader's method.", "Bader charges, in e, as each element's mean: Sr +1.76, Bi +2.29 and F −0.79."]}], "run_times": {"this_property": ["Our DFT code, r²SCAN single point with Bader charges (11 atoms, 288 k-points): 16 s on 4 vCPUs (AMD EPYC)."]}}